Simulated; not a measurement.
{"formula": "Sr2LuNbO6", "space_group": "P2_1/c", "property": "infrared spectrum", "method": {"name": "r²SCAN, from the harmonic vibrations at Γ and the Born charges", "program": "dft", "known_error": "In our tests of r²SCAN on 200 measured infrared and Raman lines of 41 crystals, half of the frequencies were within 1.6% and nine in ten within 7%, soft ones worst, but no intensity was compared with a measurement."}, "notes": ["By symmetry, the optical modes are 12Ag + 12Bg, seen in Raman spectra alone; and 17Au + 16Bu, seen in infrared spectra alone.", "Only a few kinds of bond are examined in naming a mode's motion, so it may also stretch others.", "The lines are at their harmonic, transverse frequencies. Stability away from Γ wasn't calculated. Intensities are areas, averaged over directions and for a mole of the formula as it's written. A relative one has the largest as 100, and is null where symmetry forbids the line. Brackets give the direction of the field that is absorbed. Only the main shares of the kinetic energy are given.", "The remaining notes are on the crystal's structure and ground state.", "In a wide-gap oxide of Ti, V, Nb, Ta, Mo or W, the gap in r²SCAN is typically 0 to 15% below the measured edge of absorption, by our tests."], "caution": "Some of these results are doubtful; see the notes after them.", "structure": {"cell": {"a": 5.774, "b": 5.826, "c": 10.004, "beta": 125.1}, "sites": [["Sr", "4e", 0.2569, 0.0327, 0.7498], ["Lu", "2a", 0, 0, 0], ["Nb", "2d", 0.5, 0, 0.5], ["O", "4e", 0.1878, 0.0193, 0.2625], ["O", "4e", 0.2648, 0.7023, 0.0383], ["O", "4e", 0.3402, 0.2255, 0.0407]], "relaxed_in": "r²SCAN", "starting_structure": "a calculated one from the Materials Project"}, "values": {"infrared_active_lines": 33, "strongest_line_cm-1": 517, "its_intensity_km_per_mol": 1371, "total_intensity_km_per_mol": 12175, "highest_polar_longitudinal_frequency_cm-1": 712, "lines": [{"frequency_cm-1": 87, "symmetry": "Au (∥ b)", "relative_intensity": 0, "raman_active": false, "kinetic_energy": "Lu 44%, Sr 37%"}, {"frequency_cm-1": 88, "symmetry": "Bu (⊥ b)", "relative_intensity": 3, "raman_active": false, "kinetic_energy": "Sr 54%, Lu 39%"}, {"frequency_cm-1": 100, "symmetry": "Ag", "relative_intensity": null, "raman_active": true, "kinetic_energy": "Sr 66%, O 34%"}, {"frequency_cm-1": 100, "symmetry": "Au (∥ b)", "relative_intensity": 3, "raman_active": false, "kinetic_energy": "Sr 74%"}, {"frequency_cm-1": 104, "symmetry": "Bu (⊥ b)", "relative_intensity": 4, "raman_active": false, "kinetic_energy": "Nb 32%, Sr 28%, Lu 26%"}, {"frequency_cm-1": 109, "symmetry": "Ag", "relative_intensity": null, "raman_active": true, "kinetic_energy": "Sr 69%, O 31%"}, {"frequency_cm-1": 113, "symmetry": "Au (∥ b)", "relative_intensity": 0, "raman_active": false, "kinetic_energy": "Lu 77%, Nb 16%"}, {"frequency_cm-1": 115, "symmetry": "Au (∥ b)", "relative_intensity": 0, "raman_active": false, "kinetic_energy": "Sr 52%, Lu 27%, Nb 16%"}, {"frequency_cm-1": 117, "symmetry": "Bg", "relative_intensity": null, "raman_active": true, "kinetic_energy": "Sr 95%"}, {"frequency_cm-1": 124, "symmetry": "Bu (⊥ b)", "relative_intensity": 24, "raman_active": false, "kinetic_energy": "Sr 55%, O 23%, Lu 17%"}, {"frequency_cm-1": 130, "symmetry": "Ag", "relative_intensity": null, "raman_active": true, "kinetic_energy": "Sr 96%"}, {"frequency_cm-1": 138, "symmetry": "Bg", "relative_intensity": null, "raman_active": true, "kinetic_energy": "Sr 77%, O 23%"}, {"frequency_cm-1": 139, "symmetry": "Au (∥ b)", "relative_intensity": 14, "raman_active": false, "kinetic_energy": "Sr 65%, Lu 19%"}, {"frequency_cm-1": 143, "symmetry": "Bu (⊥ b)", "relative_intensity": 7, "raman_active": false, "kinetic_energy": "Sr 57%, Lu 27%"}, {"frequency_cm-1": 146, "symmetry": "Bg", "relative_intensity": null, "raman_active": true, "kinetic_energy": "O 84%, Sr 16%"}, {"frequency_cm-1": 149, "symmetry": "Bg", "relative_intensity": null, "raman_active": true, "kinetic_energy": "O 78%, Sr 22%"}, {"frequency_cm-1": 158, "symmetry": "Bg", "relative_intensity": null, "raman_active": true, "kinetic_energy": "Sr 80%, O 20%"}, {"frequency_cm-1": 169, "symmetry": "Au (∥ b)", "relative_intensity": 68, "raman_active": false, "kinetic_energy": "O 51%, Lu 31%"}, {"frequency_cm-1": 170, "symmetry": "Bu (⊥ b)", "relative_intensity": 56, "raman_active": false, "kinetic_energy": "Lu 52%, O 40%"}, {"frequency_cm-1": 175, "symmetry": "Ag", "relative_intensity": null, "raman_active": true, "kinetic_energy": "Sr 61%, O 39%"}, {"frequency_cm-1": 176, "symmetry": "Bu (⊥ b)", "relative_intensity": 90, "raman_active": false, "kinetic_energy": "O 58%, Lu 31%"}, {"frequency_cm-1": 188, "symmetry": "Au (∥ b)", "relative_intensity": 5, "raman_active": false, "kinetic_energy": "O 71%, Lu 20%"}, {"frequency_cm-1": 195, "symmetry": "Au (∥ b)", "relative_intensity": 11, "raman_active": false, "kinetic_energy": "O 59%, Nb 27%"}, {"frequency_cm-1": 198, "symmetry": "Bu (⊥ b)", "relative_intensity": 15, "raman_active": false, "kinetic_energy": "O 49%, Nb 24%"}, {"frequency_cm-1": 233, "symmetry": "Au (∥ b)", "relative_intensity": 0, "raman_active": false, "kinetic_energy": "O 74%, Nb 20%"}, {"frequency_cm-1": 235, "symmetry": "Ag", "relative_intensity": null, "raman_active": true, "kinetic_energy": "O 96%"}, {"frequency_cm-1": 240, "symmetry": "Bu (⊥ b)", "relative_intensity": 8, "raman_active": false, "kinetic_energy": "O 79%"}, {"frequency_cm-1": 244, "symmetry": "Au (∥ b)", "relative_intensity": 7, "raman_active": false, "kinetic_energy": "O 62%, Nb 20%"}, {"frequency_cm-1": 260, "symmetry": "Bu (⊥ b)", "relative_intensity": 6, "raman_active": false, "kinetic_energy": "O 74%, Nb 19%"}, {"frequency_cm-1": 262, "symmetry": "Ag", "relative_intensity": null, "raman_active": true, "kinetic_energy": "O 97%"}, {"frequency_cm-1": 276, "symmetry": "Au (∥ b)", "relative_intensity": 31, "raman_active": false, "kinetic_energy": "O 71%, Nb 22%"}, {"frequency_cm-1": 286, "symmetry": "Bg", "relative_intensity": null, "raman_active": true, "kinetic_energy": "O 93%"}, {"frequency_cm-1": 303, "symmetry": "Au (∥ b)", "relative_intensity": 47, "raman_active": false, "kinetic_energy": "Nb 59%, O 31%"}, {"frequency_cm-1": 310, "symmetry": "Bu (⊥ b)", "relative_intensity": 52, "raman_active": false, "kinetic_energy": "Nb 50%, O 41%"}, {"frequency_cm-1": 311, "symmetry": "Bu (⊥ b)", "relative_intensity": 55, "raman_active": false, "kinetic_energy": "O 57%, Nb 37%"}, {"frequency_cm-1": 318, "symmetry": "Bu (⊥ b)", "relative_intensity": 79, "raman_active": false, "kinetic_energy": "O 63%, Nb 33%"}, {"frequency_cm-1": 339, "symmetry": "Ag", "relative_intensity": null, "raman_active": true, "kinetic_energy": "O 99%"}, {"frequency_cm-1": 362, "symmetry": "Bu (⊥ b)", "relative_intensity": 2, "raman_active": false, "kinetic_energy": "O 58%, Nb 31%"}, {"frequency_cm-1": 367, "symmetry": "Bg", "relative_intensity": null, "raman_active": true, "kinetic_energy": "O 99%"}, {"frequency_cm-1": 376, "symmetry": "Au (∥ b)", "relative_intensity": 1, "raman_active": false, "kinetic_energy": "O 63%, Nb 28%"}, {"frequency_cm-1": 403, "symmetry": "Bg", "relative_intensity": null, "raman_active": true, "kinetic_energy": "O 99%"}, {"frequency_cm-1": 415, "symmetry": "Ag", "relative_intensity": null, "raman_active": true, "kinetic_energy": "O 100%"}, {"frequency_cm-1": 422, "symmetry": "Ag", "relative_intensity": null, "raman_active": true, "kinetic_energy": "O 100%"}, {"frequency_cm-1": 435, "symmetry": "Au (∥ b)", "relative_intensity": 1, "raman_active": false, "kinetic_energy": "O 84%"}, {"frequency_cm-1": 448, "symmetry": "Bg", "relative_intensity": null, "raman_active": true, "kinetic_energy": "O 100%"}, {"frequency_cm-1": 497, "symmetry": "Bu (⊥ b)", "relative_intensity": 4, "raman_active": false, "kinetic_energy": "O 96%", "motion": "stretches Nb–O"}, {"frequency_cm-1": 507, "symmetry": "Au (∥ b)", "relative_intensity": 76, "raman_active": false, "kinetic_energy": "O 97%", "motion": "stretches Nb–O"}, {"frequency_cm-1": 510, "symmetry": "Au (∥ b)", "relative_intensity": 28, "raman_active": false, "kinetic_energy": "O 94%", "motion": "stretches Nb–O"}, {"frequency_cm-1": 517, "symmetry": "Bu (⊥ b)", "relative_intensity": 100, "raman_active": false, "kinetic_energy": "O 98%", "motion": "stretches Nb–O"}, {"frequency_cm-1": 523, "symmetry": "Au (∥ b)", "relative_intensity": 1, "raman_active": false, "kinetic_energy": "O 89%", "motion": "stretches Nb–O"}, {"frequency_cm-1": 525, "symmetry": "Bu (⊥ b)", "relative_intensity": 89, "raman_active": false, "kinetic_energy": "O 98%", "motion": "stretches Nb–O"}, {"frequency_cm-1": 555, "symmetry": "Ag", "relative_intensity": null, "raman_active": true, "kinetic_energy": "O 100%", "motion": "stretches Nb–O"}, {"frequency_cm-1": 556, "symmetry": "Bg", "relative_intensity": null, "raman_active": true, "kinetic_energy": "O 100%", "motion": "stretches Nb–O"}, {"frequency_cm-1": 562, "symmetry": "Ag", "relative_intensity": null, "raman_active": true, "kinetic_energy": "O 100%", "motion": "stretches Nb–O"}, {"frequency_cm-1": 707, "symmetry": "Bg", "relative_intensity": null, "raman_active": true, "kinetic_energy": "O 99%", "motion": "stretches Nb–O"}, {"frequency_cm-1": 776, "symmetry": "Bg", "relative_intensity": null, "raman_active": true, "kinetic_energy": "O 100%", "motion": "stretches Nb–O"}, {"frequency_cm-1": 792, "symmetry": "Ag", "relative_intensity": null, "raman_active": true, "kinetic_energy": "O 100%", "motion": "stretches Nb–O"}]}, "ground_state": {"method": "r²SCAN", "program": "dft", "energy_above_hull_meV_per_atom": 0, "magnetic_order": "none"}, "notes_on_the_results": {"notes": ["The second strongest line, at 176 cm⁻¹, is 90% as strong as the strongest, so a small error could make them change places.", "The Born charges, as means over directions and each element's atoms, are 2.49 for Sr, 4.54 for Lu, 6.84 for Nb and −2.73 for O. A line's dipole needn't follow from the mean Born charges, since their principal values run from −4.54 to −1.74 for O.", "The remaining notes are on the crystal's structure and ground state.", "Learned potentials relaxed some other structures of this formula and put them higher, and DFT didn't calculate them, so one may still be lower."]}, "run_times": {"this_property": ["r²SCAN DFPT Γ-point phonons, permittivity and Born charges with their ground state (20 atoms, 36 k-points, further k-points of its own for the field's response): 48 s on 16 vCPUs (AMD EPYC)."]}}